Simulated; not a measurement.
{"step": "Ta(CH3)Cl4* → TaCl4* + CH3*", "face": "Al₃Ta(110)", "about": "Part of a network of reactions for the thermal atomic layer deposition of Al3Ta on itself. The slab was cut from the crystal at rev-vdW-DF2's lattice (a = 3.846, c = 8.550 Å), and is 8.1 Å thick, with its lowest 57% of atoms held and Al outermost. In rev-vdW-DF2 it had the lowest surface energy of 23 endings of 9 low-index faces that aren't polar, each in its smallest cell, at chemical potentials midway between those of the film's equilibria with its two neighbouring solids. In rev-vdW-DF2's tests of this slab with Cl, CO and an adatom, a finer k-mesh than the energies' moved an energy of adsorption by up to 0.01 eV (0.7%), a wider cell (where the site was the same) by 0.01 eV (0.6%), and more held layers by 0.04 eV (2.3%), where the percentages are of those energies' mean size.", "method": "Plane-wave PAW DFT in our DFT code. rev-vdW-DF2 made the structures and vibrations, from starts that learned potentials proposed, and r²SCAN+rVV10, optB88-vdW and RPBE are single points on those structures. optB88-vdW is close kin to rev-vdW-DF2, so their agreement shows little, and RPBE has no dispersion, so it binds large fragments too weakly. A star marks what is adsorbed. Each fragment is alone in its cell on a clean face, where a film that grows is crowded and rough. Energies are electronic, with no zero-point energy unless they say so. The slab is Al66Ta18, with its lowest 48 atoms held, in a cell of 1.40 nm² by 25 Å, with a dipole correction. Its k-mesh is 2×2 shifted for structures and 3×3 for energies, which are extrapolated from a Gaussian smearing of 0.2 eV. Each energy had a search for lower electronic states. rev-vdW-DF2's also tested for a magnet, and the other methods have spin only where it found one. Wavenumbers are with the slab held still, so by the reduced mass the stretch of a bond to one of its atoms is too low, by up to about half where that atom is much the lighter. Reactants and products are each at their lowest found, and apart, from runs that aren't among those timed here. Atoms count as bonded within 1.22 times the sum of their covalent radii plus 0.1 Å, and hollows of different stacking aren't told apart.", "search": "The learned potential PET-MAD began 18 scans and 40 guesses with the bonds half made, and refined the lowest, which it also tried at 24 other places. Another learned potential climbed from 32 copies of the lowest tops. DFT tried 3 of the lowest paths, and a lower one may exist. Moves between sites and conformers are taken to be faster than the step. One calculator jumped between all these structures, which is the likely cause of any warning on its trajectory's energy.", "known_errors": ["Against 15 barriers of small molecules on Ru, Rh, Ir and NiAl, derived from measurements (three are those of functionals that match molecular beams, one of them RPBE), the mean absolute error was 0.41 eV (46% of the mean size) in rev-vdW-DF2, 0.50 (55%) in r²SCAN+rVV10, 0.35 (39%) in optB88-vdW and 0.16 (18%) in RPBE. On average rev-vdW-DF2 put the 7 from the gas 0.56 eV (77%) too low, the 5 splittings on the surface 0.29 eV (31%) too low and the 3 recombinations 0.28 eV (22%) too high. In rev-vdW-DF2, 29 differences between them of over 0.2 eV (0.87 on average) were 58% off, and 86% had the right sign. So rev-vdW-DF2 missed our pass mark (0.2 eV and 25%, with differences under 50% off and 85% right in sign). RPBE met it. Trends between faces are barely tested. No measured case had a halogen, a precursor or a large ligand, or was on Mo or a silicide.", "In all 26 whole reactions that were checked against tabulated enthalpies (of metal halides, carbonyls and RuO₄), all four methods put the way from the gaseous precursor to the film too far uphill, by a mean 1.6 to 1.9 eV a molecule (47% to 57% of the mean size). Their spread doesn't show this error, and how it's shared among the steps is unknown.", "A random 162 steps were searched again on PET-MAD alone, about three times as hard and from another seed. In rev-vdW-DF2 its top was over 0.1 eV lower (about 14% of a typical barrier) in 24, and that much higher in 11. Only 10 of the lower ones were converged saddles that lead to the products, and those were at most 0.5 eV lower.", "As a test of the program alone, VASP made r²SCAN+rVV10 single points on the same structures for 1099 steps of smaller fragments without spin. Its barriers differed from our DFT code's by a mean 0.004 eV (0.6% of their mean size), and by at most 0.03."], "outcome": "The top is a saddle that was converged on DFT's forces, with a negative curvature along its mode. DFT relaxations from its two sides gave the structures before and after it. Those could stop at 0.05 eV/Å, so either may be a shelf and no true minimum.", "top_above_the_reactants_eV": {"rev-vdW-DF2": 0.38, "r²SCAN+rVV10": 0.61, "optB88-vdW": 0.39, "RPBE": 0.63, "range": "0.25 eV, 50% of their mean size (0.23 eV without RPBE)"}, "reaction_energy_eV": {"rev-vdW-DF2": -0.81, "r²SCAN+rVV10": -0.71, "optB88-vdW": -0.82, "RPBE": -0.87, "range": "0.16 eV, 20% of their mean size (0.11 eV without RPBE)", "signs": "agree"}, "rates": {"about": "By transition-state theory, at kT/h over the highest in free energy of the top and the two sides, with no tunnelling, diffusion or count of equivalent paths. Where two fragments meet, a constant is per site, and is to be multiplied by both coverages. The adsorbate's atoms vibrate harmonically on a rigid slab, with imaginary modes and those under 50 cm⁻¹ raised to that, which understates the entropy of what is loosely bound.", "°C": [200, 300, 400], "forward": {"rev-vdW-DF2_zero_point_change_to_the_top_eV": 0.0, "rev-vdW-DF2_prefactor_over_the_top_at_300_°C_per_s": "3.5e+11", "log10_rate_constant_per_s": {"rev-vdW-DF2": [7.4, 8.1, 8.6], "r²SCAN+rVV10": [5.0, 6.2, 7.0], "optB88-vdW": [7.4, 8.1, 8.6], "RPBE": [4.8, 5.9, 6.8], "range": [2.6, 2.2, 1.8], "range_without_RPBE": [2.4, 1.9, 1.6]}}, "backward": {"rev-vdW-DF2_zero_point_change_to_the_top_eV": 0.04, "rev-vdW-DF2_prefactor_over_the_top_at_300_°C_per_s": "8.8e+10", "log10_rate_constant_per_s": {"rev-vdW-DF2": [-2.2, 0.1, 1.7], "r²SCAN+rVV10": [-3.4, -1.0, 0.8], "optB88-vdW": [-2.3, -0.1, 1.5], "RPBE": [-5.5, -2.7, -0.7], "range": [3.3, 2.8, 2.4], "range_without_RPBE": [1.2, 1.1, 0.9]}}}, "in_rev-vdW-DF2": {"apart": {"Ta(CH3)Cl4*": "Ta to 4 Al and 1 Ta; Cl to 1 Al (×4)", "TaCl4*": "Ta to 4 Al and 1 Ta; Cl to 1 Al (×4)", "CH3*": "C to 1 Al"}, "along_the_path": {"before": {"eV_against_the_top_on_the_structures_mesh": -0.1, "parting_Ta1–C2_Å": 2.48, "bonded": "Ta to 4 Al and 1 Ta; C to 1 Al; Cl to 1 Al (×3)"}, "top": {"eV_against_the_top_on_the_structures_mesh": 0.0, "parting_Ta1–C2_Å": 3.0, "bonded": "Ta to 4 Al and 1 Ta; C to 1 Al; Cl to 1 Al (×3)"}, "after": {"eV_against_the_top_on_the_structures_mesh": -0.55, "parting_Ta1–C2_Å": 4.38, "bonded": "Ta to 3 Al and 1 Ta; C to 1 Al; Cl to 1 Al (×4)"}}, "at_the_top": {"bonds_to_the_slab_Å": {"Ta1–Ta(s)": [2.73], "Ta1–Al(s)": [2.92, 3.04, 3.15, 3.2], "C2–Al(s)": [2.08], "Cl6–Al(s)": [2.37], "Cl7–Al(s)": [2.29], "Cl8–Al(s)": [2.4]}, "own_bonds_Å": {"C2–H3": 1.09, "C2–H4": 1.1, "C2–H5": 1.1, "Ta1–Cl6": 2.57, "Ta1–Cl7": 2.62, "Ta1–Cl8": 2.49, "Ta1–Cl9": 2.4}, "bader_charge_e": -2.23, "bader_charges_e": {"Ta1": 1.19, "C2": -0.65, "H3": 0.01, "H4": -0.0, "H5": 0.01, "Cl6": -0.73, "Cl7": -0.74, "Cl8": -0.72, "Cl9": -0.61}, "work_function_eV": {"clean": 4.01, "with_it": 4.3}, "d_band_centre_of_the_bonded_atoms_when_clean_eV": 0.47, "largest_move_of_a_slab_atom_Å": 0.26, "wavenumbers_cm-1": "111i 44 60 69 87 120 130 142 183 199 202 234 245 246 248 261 289 376 406 628 679 1152 1366 1386 2908 2998 3048", "structure_Å": "Ta1 0.00 0.00 1.67; C2 0.81 2.85 2.16; H3 0.56 2.29 3.08; H4 0.10 3.68 2.06; H5 1.83 3.23 2.30; Cl6 -1.96 -1.52 2.33; Cl7 0.91 -2.37 2.34; Cl8 -1.82 1.54 2.38; Cl9 2.27 0.30 2.41; Ta(s) -0.22 -0.04 -1.05; Al(s) 1.18 -2.30 0.06; Al(s) -1.69 2.10 0.05; Al(s) -1.68 -2.21 0.08; Al(s) 1.16 2.24 0.20"}}, "doubts": ["Some of these results are doubtful; see the notes after them."], "notes_on_the_results": {"doubts": ["TaCl4* had the program's warning on its electronic state: unconfirmed state."]}, "run_times": ["a search for a fragment's poses with the learned potential PET-MAD (93 atoms): 746 s on 16 vCPUs (AMD EPYC).", "a search for a step's saddles with the learned potential PET-MAD (93 atoms): 1,682 s on 16 vCPUs (AMD EPYC).", "rev-vdW-DF2 search for a saddle and its ends in our DFT code, with the learned potential PET-MAD choosing the steps, 2 runs (93 atoms): 1,553 to 2,295 s each on 16 vCPUs (AMD EPYC, Intel Xeon).", "rev-vdW-DF2 relaxation of a slab in our DFT code (84 atoms): 35 s on 16 vCPUs (AMD EPYC).", "rev-vdW-DF2 single point on a slab in our DFT code, with a search for lower electronic states, 3 runs (84 to 93 atoms): 18 to 252 s each on 16 vCPUs (AMD EPYC).", "r²SCAN+rVV10 single point on a slab in our DFT code, with a search for lower electronic states, 2 runs (84 to 93 atoms): 126 to 137 s each on 16 vCPUs (AMD EPYC).", "optB88-vdW single point on a slab in our DFT code, with a search for lower electronic states, 2 runs (84 to 93 atoms): 29 to 57 s each on 16 vCPUs (AMD EPYC).", "RPBE single point on a slab in our DFT code, with a search for lower electronic states, 2 runs (84 to 93 atoms): 28 to 64 s each on 16 vCPUs (AMD EPYC).", "searches for saddles and their ends with a learned potential, and not DFT (93 atoms): 10 s on one shared H100.", "rev-vdW-DF2 force constants of an adsorbate by finite differences in our DFT code, 2 runs (93 atoms): 710 to 764 s each on 16 vCPUs (AMD EPYC)."]}